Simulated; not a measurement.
{"formula": "In", "space_group": "I4/mmm", "property": "dilute substitutional solute", "of": {"solute": "S"}, "method": {"name": "r²SCAN supercell, relaxed in a fixed cell and corrected for its strain", "program": "dft", "known_error": "In pure non-magnetic metals, plain r²SCAN missed 22 measured heats of solution by 0.13 eV on average and up to 0.5, 32 changes of volume by 0.6 Å³ and up to 3.8, with transition metals' the worst, and 18 bindings with a vacancy by 0.07 eV and up to 0.2, and all three heats at saturation were 0.3 to 0.7 eV too high."}, "notes": ["One atom of S took the place of one of In in a supercell of 48 atoms that repeats every 9.3 Å, and the atoms were relaxed in the fixed cell.", "No site between the atoms was calculated. Each relaxation kept its starting symmetry, so a lower form with less would have been missed. Zero-point motion and the entropy of vibrations are left out."], "structure": {"cell": {"a": 3.286, "c": 4.872}, "sites": [["In", "2a", 0, 0, 0]], "relaxed_in": "r²SCAN", "starting_structure": "a measured one from the Crystallography Open Database"}, "values": {"replaces": "In", "heat_of_solution_from_its_element_eV": -0.09, "heat_of_solution_at_saturation_eV": 1.32, "change_of_volume_Å3_per_solute_atom": -1.4, "strongest_binding_with_a_neighbouring_vacancy_eV": null}, "ground_state": {"method": "r²SCAN", "program": "dft", "energy_above_hull_meV_per_atom": 0, "magnetic_order": "none"}, "notes_on_the_results": {"notes": ["With a vacancy of In at 3.37 Å, a check fails. Of the 24 atoms over 5.7 Å away, it moves 3 by more than the 0.5 Å that is allowed. The largest such move is In's 0.77 Å, so the supercell may be too small for it, or the crystal unstable. So any figure below for the binding energy is only as calculated, and doesn't count as a value.", "Its heat of solution is −0.09 eV, counted from orthorhombic S₈ (space group Fddd), so dissolving it gives off heat. At saturation the heat is 1.32 eV, with a chemical potential, counted from the element at 0 K, of −1.40 eV for S, in equilibrium with solid InS from the Materials Project. The higher that is, the less dissolves.", "Relaxing moves the nearest atoms: 12 In by between 0.23 Å inwards and 0.18 Å outwards. By the cell's stress and the host's bulk modulus, each atom of S would shrink the crystal by 1.4 Å³, or 5% of a mean atom's volume. No moment was put on the solute.", "Its binding energy with a vacancy of In at 3.29 Å is 0.42 eV, so they attract. There the S moves 1.65 Å towards the empty site, which is 50% of the way. With other neighbours it is 0.38 eV for In at 3.37 Å. Each is counted from the solute and the vacancy in cells of their own, with every cell corrected for its strain."]}, "run_times": {"this_property": ["Choice of a supercell: 3 s on 16 vCPUs (Intel Xeon).", "r²SCAN single point, 3 runs (1 atom, 6,144 k-points): 31 to 36 s each on 4 vCPUs (AMD EPYC), summing to 1.7 min.", "r²SCAN single point, 5 runs (128 k-points): from 45 s (47 atoms) to 2.7 min (48 atoms) on 16 vCPUs (AMD EPYC), summing to 8.9 min.", "r²SCAN relaxation in a fixed cell, 8 runs (18 k-points): from 26 s (47 atoms, 5 steps) to 3.9 min (47 atoms, 20 steps) on 16 vCPUs (AMD EPYC), summing to 10 min.", "Together these used 5.3 vCPU-hours.", "Its runs, timed or not, include those on the perfect crystal, but not any shared ones behind its elements' energies and its competing phases."]}}